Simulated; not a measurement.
{"formula": "InAl2As3", "space_group": "Cc", "property": "Pockels effect", "method": {"name": "r²SCAN perturbation theory for χ⁽²⁾, the Raman tensors and the Born charges, and r²SCAN+rVV10 finite displacements for the vibrations at Γ, in a clamped cell at 0 K and at low optical frequency", "program": "The DFT code, with our own scripts for combining those by Veithen, Gonze and Ghosez's formula", "known_error": "In our tests on ten bulk crystals with gaps over 1.5 eV in r²SCAN, a main entry was typically 16% from the measured one and 0.6 to 1.3 times it, but three or four times off against films of AlN and GaN, and other entries were rougher."}, "notes": ["r is in Voigt's notation, with x along a, y along b and z normal to both. Symmetry gives the entries that aren't listed, and all change sign in the inverted crystal.", "Each largest value is over all polarisations of the light and directions of the field. The field's sense, which isn't given, is the one that makes r positive, and its parts' signs follow that.", "A field E changes the refractive index n by −n³rE/2.", "The electrons' and the ions' parts are given for the six largest entries only.", "The remaining notes are on the crystal's structure and ground state.", "The gap in r²SCAN+rVV10 is typically 20 to 30% too narrow, by our tests."], "caution": "Some of these results are doubtful; see the notes after them.", "structure": {"cell": {"a": 7.094, "b": 12.305, "c": 7.089, "beta": 109.35}, "sites": [["In", "4a", 0, 0.0863, 0], ["Al", "4a", 0.0007, 0.2534, 0.5007], ["Al", "4a", 0.0005, 0.4172, 1.0001], ["As", "4a", 0.1076, 0.4178, 0.3676], ["As", "4a", 0.1329, 0.2605, 0.8694], ["As", "4a", 0.1367, 0.0926, 0.3902]], "relaxed_in": "r²SCAN+rVV10", "starting_structure": "a calculated one from the Alexandria database"}, "values": {"largest_r_pm_per_V": 2.0, "largest_n3r_pm_per_V": 55.8, "largest_n3r_over_the_permittivity_along_the_field_pm_per_V": 4.86, "of_the_largest_r": {"light_polarised": "at θ = 3° from z and φ = 0° from x", "field": "at θ = 3° from z and φ = 180° from x", "electrons_part_pm_per_V": 2.58, "ions_part_pm_per_V": -0.58, "clamped_permittivity_along_the_field": 11.5, "vibrations_that_give_most": [{"frequency_cm-1": 222, "part_pm_per_V": -0.35, "kinetic_energy": "70% on As and 30% on In"}, {"frequency_cm-1": 80, "part_pm_per_V": 0.22, "kinetic_energy": "53% on As, 33% on In and 15% on Al"}, {"frequency_cm-1": 351, "part_pm_per_V": -0.17, "kinetic_energy": "81% on Al and 19% on As"}]}, "r_pm_per_V": {"r33": -2.0, "r21": -1.42, "r62": -1.36, "r11": 1.28, "r23": 0.97, "r42": 0.96, "r51": 0.95, "r13": 0.91, "r53": -0.08, "r31": 0.02}, "electrons_parts_pm_per_V": {"r33": -2.59, "r21": -1.81, "r62": -1.82, "r11": 1.78, "r23": 1.27, "r42": 1.29}, "ions_parts_pm_per_V": {"r33": 0.59, "r21": 0.39, "r62": 0.46, "r11": -0.51, "r23": -0.3, "r42": -0.33}, "refractive_indices_for_light_polarised": {"at θ = 39° from z and φ = 180° from x": 3.021, "along b": 3.035, "at θ = 51° from z and φ = 0° from x": 3.046}}, "ground_state": {"method": "r²SCAN+rVV10", "program": "dft", "energy_above_hull_meV_per_atom": 3, "magnetic_order": "none"}, "notes_on_the_results": {"notes": ["The electrons' response keeps r²SCAN's own gap, which is about 1.8 eV on its k-mesh, though a mesh can miss the band edges. The cell is clamped, as above its acoustic resonances, so the part that a piezoelectric strain adds is left out.", "The product n³r is largest for about the same light and field as r.", "The ratio of n³r to the clamped permittivity along the field is largest for about the same light and field as r.", "The k-points, the basis and the real-space grids leave an error of up to about 5% of the largest entry of χ⁽²⁾ or of the Raman tensors. That is the program's own bound, whose part from the k-points was 2 to 25 times the true error in our tests."]}, "run_times": {"this_property": ["r²SCAN DFPT Raman tensors and χ⁽²⁾ with their ground state (12 atoms, 4×4×4 k-mesh, 10×10×10 k-mesh for the field's response in a reduced basis): 87 min on 16 vCPUs (AMD EPYC).", "r²SCAN+rVV10 finite-difference Γ-point phonons with their ground state (12 atoms, 60 k-points): 21 min on 16 vCPUs (Intel Xeon).", "r²SCAN DFPT permittivity and Born charges with their ground state, 2 runs (12 atoms): 2.9 min (60 k-points, 144-point k-mesh for the field's response in a reduced basis) and 11 min (6×6×6 k-mesh, 10×10×10 k-mesh for the field's response in a reduced basis) on 16 vCPUs (AMD EPYC).", "Together these used 32 vCPU-hours."]}}